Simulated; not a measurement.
{"formula": "CaGa2Bi", "space_group": "P4/mmm", "property": "plasma frequency and Fermi velocity", "method": {"name": "r²SCAN", "program": "The DFT code and BoltzTraP2 26.3.1", "known_error": "In our tests on 28 metals, its plasma frequencies missed the measured ones by 13% in the median and were mostly too high, most of all in the magnets Fe and FeSn, at 1.7 and 2.6 times the measured."}, "notes": ["BoltzTraP2 interpolated the bands from 3480 irreducible k-points. The sums over the Fermi surface are at 300 K, without spin–orbit coupling. The plasma frequency is Drude's, unscreened. All electrons are taken to have one mean free path λ, which isn't calculated. Correlations that make electrons heavier are left out."], "structure": {"cell": {"a": 4.564, "c": 4.646}, "sites": [["Ca", "1a", 0, 0, 0], ["Ga", "2e", 0, 0.5, 0.5], ["Bi", "1c", 0.5, 0.5, 0]], "relaxed_in": "r²SCAN", "starting_structure": "a calculated one from the Alexandria database"}, "values": {"plasma_frequency_eV": 6.6, "rms_fermi_velocity_1e5_m_per_s": 9.17, "resistivity_times_mean_free_path_1e-16_ohm_m2": 11.1, "lowest_plasma_frequency_eV": 6.42, "highest_plasma_frequency_eV": 6.96, "resistivity_times_mean_free_path_along_best_axis_1e-16_ohm_m2": 9.99, "resistivity_times_mean_free_path_along_worst_axis_1e-16_ohm_m2": 11.8}, "ground_state": {"method": "r²SCAN", "program": "dft", "energy_above_hull_meV_per_atom": 187, "magnetic_order": "none"}, "notes_on_the_results": {"notes": ["The plasma frequency is 6.42 eV in the ab plane and 6.96 along c, with a root mean square of 6.60. On their own k-mesh, these sums have 0.48 states per eV and atom at the Fermi level.", "The resistivity times λ is 11.8 × 10⁻¹⁶ Ω m² in the ab plane and 9.99 along c, with a harmonic mean of 11.1."]}, "run_times": {"this_property": ["r²SCAN single point with band energies, 7 runs (4 atoms, 432 k-points): from 8 s (bands at 201 k-points) to 23 s (bands at 320 k-points) on 4 vCPUs, summing to 2.0 min.", "r²SCAN single point with band energies, 2 runs (4 atoms, 432 k-points): 17 s (bands at 1,276 k-points) and 55 s (bands at 3,480 k-points) on 16 vCPUs (Intel Xeon).", "BoltzTraP2, band interpolation and Boltzmann transport, 4 runs (4 atoms): from 10 s (4 bands, 80 irreducible k-points) to 19 s (5 bands, 1,276 irreducible k-points) on 4 vCPUs (AMD EPYC), summing to 55 s.", "BoltzTraP2, band interpolation and Boltzmann transport (4 atoms, 4 bands, 3,480 irreducible k-points): 61 s on 32 vCPUs (AMD EPYC).", "Together these used 63 vCPU-minutes."]}}